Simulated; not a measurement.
{"formula": "Ba2Pd4ZnSn3", "space_group": "P-4m2", "property": "plasma frequency and Fermi velocity", "method": {"name": "r²SCAN", "program": "The DFT code and BoltzTraP2 26.3.1", "known_error": "In our tests on 28 metals, its plasma frequencies missed the measured ones by 13% in the median and were mostly too high, most of all in the magnets Fe and FeSn, at 1.7 and 2.6 times the measured."}, "notes": ["BoltzTraP2 interpolated the bands from 594 irreducible k-points. The sums over the Fermi surface are at 300 K, without spin–orbit coupling. The plasma frequency is Drude's, unscreened. All electrons are taken to have one mean free path λ, which isn't calculated. Correlations that make electrons heavier are left out."], "structure": {"cell": {"a": 4.729, "c": 10.634}, "sites": [["Ba", "2g", 0, 0.5, 0.2516], ["Pd", "1a", 0, 0, 0], ["Pd", "1b", 0.5, 0.5, 0], ["Pd", "2g", 0, 0.5, 0.6203], ["Zn", "1c", 0.5, 0.5, 0.5], ["Sn", "1d", 0, 0, 0.5], ["Sn", "2g", 0, 0.5, 0.879]], "relaxed_in": "r²SCAN", "starting_structure": "a calculated one from the Alexandria database"}, "values": {"plasma_frequency_eV": 4.04, "rms_fermi_velocity_1e5_m_per_s": 5.26, "resistivity_times_mean_free_path_1e-16_ohm_m2": 16.8, "lowest_plasma_frequency_eV": 3.08, "highest_plasma_frequency_eV": 4.44, "resistivity_times_mean_free_path_along_best_axis_1e-16_ohm_m2": 13.6, "resistivity_times_mean_free_path_along_worst_axis_1e-16_ohm_m2": 32.0}, "ground_state": {"method": "r²SCAN", "program": "dft", "energy_above_hull_meV_per_atom": 46, "magnetic_order": "none"}, "notes_on_the_results": {"notes": ["The plasma frequency is 4.44 eV in the ab plane and 3.08 along c, with a root mean square of 4.04. On their own k-mesh, these sums have 0.54 states per eV and atom at the Fermi level.", "The resistivity times λ is 13.6 × 10⁻¹⁶ Ω m² in the ab plane and 32.0 along c, with a harmonic mean of 16.8."]}, "run_times": {"this_property": ["r²SCAN single point with band energies (10 atoms, 196 k-points, bands at 40 k-points): 38 s on 4 vCPUs (AMD EPYC).", "r²SCAN single point with band energies, 6 runs (10 atoms, 196 k-points): from 21 s (bands at 105 k-points) to 45 s (bands at 320 k-points) on 16 vCPUs, summing to 3.5 min.", "BoltzTraP2, band interpolation and Boltzmann transport, 4 runs (10 atoms, 7 bands): from 5 s (40 irreducible k-points) to 11 s (594 irreducible k-points) on 4 vCPUs (AMD EPYC), summing to 27 s.", "Together these used 60 vCPU-minutes."]}}